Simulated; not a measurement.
{"formula": "Rb3Cu2Br2Cl5", "space_group": "I4/mmm", "property": "electric field gradients and quadrupole couplings", "method": {"name": "r²SCAN+U+rVV10 (U = 3 eV on Cu)", "program": "dft", "known_error": "In our tests on 74 crystals, none a known magnet or with a U, 83 quadrupole couplings lay typically 10% from the measured ones, but small ones can be far off, and in four salts with nearly degenerate d orbitals Fe's Mössbauer splittings were mostly 1.6 to 3 times too large."}, "notes": ["The gradients are for atoms at rest. Vzz is the tensor's principal value of largest size. A coupling is the size of eQVzz/h, for the isotope's tabulated quadrupole moment Q (Stone, IAEA, INDC(NDS)-0833, 2021). A site's number counts its element's sites in the structure's order.", "The gradients are those of the magnetic state, whose order, uneven filling of the orbitals or slight distortion can give a site a gradient or an asymmetry that the structure's symmetry forbids. Where it makes a site's atoms differ, the largest is given. An NQR line leaves out the hyperfine field of that order, which would split it.", "The remaining notes are on the crystal's structure and ground state.", "r²SCAN+U+rVV10 can choose the wrong magnetic order, or give one to a crystal that really has none."], "caution": "The crystal's structure or ground state is in some doubt; see the notes after the results.", "values": {"sites": {"Rb1": {"Vzz_1e21_V_per_m2": -0.01}, "Rb2": {"Vzz_1e21_V_per_m2": 0.56, "asymmetry": 0.0, "isotope": "87Rb", "quadrupole_coupling_size_MHz": 1.79, "highest_NQR_line_MHz": 0.897}, "Cu": {"Vzz_1e21_V_per_m2": 9.02, "asymmetry": 0.0, "Vzz_axis": "along c (along its bonds to Br and Cl)", "isotope": "63Cu", "quadrupole_coupling_size_MHz": 48.0, "highest_NQR_line_MHz": 24.0}, "Br": {"Vzz_1e21_V_per_m2": 28.1, "asymmetry": 0.0, "isotope": "79Br", "quadrupole_coupling_size_MHz": 210, "highest_NQR_line_MHz": 105}, "Cl1": {"Vzz_1e21_V_per_m2": 23.6, "asymmetry": 0.0, "isotope": "35Cl", "quadrupole_coupling_size_MHz": 46.5, "highest_NQR_line_MHz": 23.3}, "Cl2": {"Vzz_1e21_V_per_m2": 17.5, "asymmetry": 0.07, "isotope": "35Cl", "quadrupole_coupling_size_MHz": 34.5, "highest_NQR_line_MHz": 17.3}}}, "structure": {"cell": {"a": 4.947, "c": 25.52}, "sites": [["Rb", "2a", 0, 0, 0], ["Rb", "4e", 0, 0, 0.1754], ["Cu", "4e", 0, 0, 0.4073], ["Br", "4e", 0, 0, 0.31], ["Cl", "2b", 0, 0, 0.5], ["Cl", "8g", 0, 0.5, 0.0904]], "relaxed_in": "r²SCAN+U+rVV10 (U = 3 eV on Cu)", "starting_structure": "a calculated one from the Alexandria database"}, "ground_state": {"method": "r²SCAN+U+rVV10", "program": "dft", "energy_above_hull_meV_per_atom": 32, "magnetic_order": "antiferromagnetic"}, "notes_on_the_results": {"notes": ["By Löwdin's projections, Cu's d orbitals hold 9.53 electrons, and dxy + dx²−y² − (dxz + dyz)/2 − dz² is +0.24, with z along the axis of Vzz. These counts move charge from anions to cations, so they compare only between sites with like neighbours, and to about 0.03 electron. A positive imbalance makes Vzz more positive, but uneven p orbitals, which aren't counted, often outweigh it.", "At Rb1, Rb2, Br, Cl1 and Cl2, a coarser mesh of k-points may change the gradient by up to a quarter, or by 0.04 × 10²¹ V/m² where it is small.", "At Rb1 the asymmetry comes out as 0.00, and 87Rb's coupling and highest NQR line as 0.019 and 0.01 MHz. Only Vzz is given as a value, and it shows only that the gradient is near zero, since in a metal so small a one may be mostly the k-mesh's noise.", "The remaining notes are on the crystal's structure and ground state.", "The electrons with a U may settle in several states, and this is the lowest that a search found in this cell.", "The crystal comes out as a metal with its U, which suits insulators: a U favours moments, and an order of charges or orbitals that would open a gap can be missed."]}, "run_times": {"this_property": ["r²SCAN+U+rVV10 single point with electric field gradients, 2 runs (12 atoms, spin-polarised): 65 s (288 k-points) and 88 s (675 k-points) on 16 vCPUs (Intel Xeon).", "r²SCAN+U+rVV10 single point (12 atoms, 288 k-points, spin-polarised): 89 s on 16 vCPUs (Intel Xeon).", "Together these used 65 vCPU-minutes."]}}